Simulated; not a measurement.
{"formula": "Ag2Co2GeO6", "space_group": "C2/m", "property": "Bader charges", "method": {"name": "r²SCAN+U (U = 2.3 eV on Co), with Bader's analysis of the density", "program": "our DFT code", "known_error": "In our tests on over 100 crystals, our DFT code's and VASP's mean charges of an element differed by 0.01 e in the median, and by about 0.3 e at most, in perchlorates, where our DFT code's match a calculation with all the electrons."}, "notes": ["A Bader charge is not an oxidation state: in a salt it's usually smaller, and in an alloy it also counts how the atoms share the space.", "Our own script averages the atoms' charges, and gives any maximum of the density on a bond between two like atoms of a non-metal or metalloid to those atoms.", "The remaining notes are on the crystal's structure and ground state.", "r²SCAN+U puts Cu's and Ag's filled d levels too high, so such a compound's gap is typically 0.8 to 1.5 eV too narrow, and can close."], "values": {"mean_charges_e": {"Ag": 0.68, "Co": 1.48, "Ge": 2.47, "O": -1.13}, "mean_basin_volumes_Å3": {"Ag": 18.0, "Co": 7.1, "Ge": 6.2, "O": 11.0}}, "structure": {"cell": {"a": 4.937, "b": 8.486, "c": 6.372, "beta": 112.97}, "sites": [["Ag", "4g", 0, 0.3276, 0], ["Co", "4h", 0, 0.3331, 0.5], ["Ge", "2c", 0, 0, 0.5], ["O", "4i", 0.4123, 0, 0.6686], ["O", "8j", 0.0814, 0.1674, 0.3322]], "relaxed_in": "r²SCAN+U (U = 2.3 eV on Co)", "starting_structure": "a calculated one from the Alexandria database"}, "ground_state": {"method": "r²SCAN+U", "program": "our DFT code", "energy_above_hull_meV_per_atom": 69, "magnetic_order": "none"}, "run_times": {"this_property": ["Our DFT code, r²SCAN+U single point with Bader charges (11 atoms, 288 k-points): 27 s on 4 vCPUs (AMD EPYC)."]}}